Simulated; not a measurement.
{"formula": "BaFeP", "space_group": "P4/nmm", "property": "plasma frequency and Fermi velocity", "method": {"name": "r²SCAN+rVV10", "program": "The DFT code and BoltzTraP2 26.3.1", "known_error": "In our tests on 28 metals, its plasma frequencies missed the measured ones by 13% in the median and were mostly too high, most of all in the magnets Fe and FeSn, at 1.7 and 2.6 times the measured."}, "notes": ["BoltzTraP2 interpolated the bands from 312 irreducible k-points. The sums over the Fermi surface are at 300 K, without spin–orbit coupling, averaged over magnetic domains. The plasma frequency is Drude's, unscreened. All electrons are taken to have one mean free path λ, which isn't calculated. Correlations that make electrons heavier are left out.", "These are the figures of the magnetic order that is given, and can change much with that order.", "The remaining notes are on the crystal's structure and ground state.", "r²SCAN puts the magnetic metals Cr, Fe and Co too low in energy beside many of their compounds, so one that has been made can seem unstable, most of all where that element is among its competing phases.", "In square sheets of Fe in tetrahedra, r²SCAN gives moments that are too large, and often a gap. Real crystals with such sheets are mostly metals, with smaller moments or, as in FeSe and LiFeAs, no magnetic order.", "r²SCAN+rVV10 can give a metal moments that are too large, or that the real one lacks, and can choose the wrong order."], "caution": "The crystal's structure or ground state is in some doubt; see the notes after the results.", "values": {"plasma_frequency_eV": 1.7, "rms_fermi_velocity_1e5_m_per_s": 2.19, "resistivity_times_mean_free_path_1e-16_ohm_m2": 41.5, "lowest_plasma_frequency_eV": 1.27, "highest_plasma_frequency_eV": 1.87, "resistivity_times_mean_free_path_along_best_axis_1e-16_ohm_m2": 35.0, "resistivity_times_mean_free_path_along_worst_axis_1e-16_ohm_m2": 65.5}, "structure": {"origin_choice": 2, "cell": {"a": 3.913, "c": 10.046}, "sites": [["Ba", "2c", 0.25, 0.25, 0.2893], ["Fe", "2a", 0.75, 0.25, 0], ["P", "2c", 0.25, 0.25, 0.8763]], "relaxed_in": "r²SCAN+rVV10", "starting_structure": "a calculated one from the Alexandria database"}, "ground_state": {"method": "r²SCAN+rVV10", "program": "dft", "energy_above_hull_meV_per_atom": 130, "magnetic_order": "antiferromagnetic"}, "notes_on_the_results": {"notes": ["The plasma frequency is 1.87 eV in the ab plane and 1.27 along c, with a root mean square of 1.70. On their own k-mesh, these sums have 0.59 states per eV and atom at the Fermi level.", "The resistivity times λ is 35.0 × 10⁻¹⁶ Ω m² in the ab plane and 65.5 along c, with a harmonic mean of 41.5.", "The remaining notes are on the crystal's structure and ground state.", "In its magnetic order, a distortion strains the crystal by up to 1.2%, which is averaged out in the structure that is given."]}, "run_times": {"this_property": ["r²SCAN+rVV10 single point with band energies, 5 runs (12 atoms, 294 k-points, spin-polarised): from 33 s (bands at 56 k-points) to 62 s (bands at 320 k-points) on 16 vCPUs (AMD EPYC), summing to 3.8 min.", "BoltzTraP2, band interpolation and Boltzmann transport, 3 runs (12 atoms): from 2 s (10 bands, 56 irreducible k-points) to 3 s (10 bands, 312 irreducible k-points) on 4 vCPUs (AMD EPYC), summing to 8 s.", "Together these used 61 vCPU-minutes."]}}